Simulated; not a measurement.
{"formula": "Cs2CuMnS4", "space_group": "Fddd", "property": "magnetic ground state among collinear orders", "method": {"name": "r²SCAN+rVV10", "program": "dft", "known_error": "On insulators without a U in our tests, it told rightly whether a magnet has a net moment or is an antiferromagnet in 124 of 135, missed measured ordered moments by 0.4 μB on average, and gave an order to 9 of 22 that really have none. Its competing phases and elements may have used any of our builds. Put on one zero, their energies agreed within 0.13 meV per atom in nine of ten, but about one magnetic run in fifty ended in another state."}, "notes": ["The moments are spins alone, and a site's is that within a sphere whose radius is about 0.4 of its atom's shortest bond.", "Without a U, the gap in r²SCAN+rVV10 of a compound with moments on an open d shell can be several times too narrow."], "caution": "Some of these results are doubtful; see the notes after them.", "values": {"magnetic_order": "ferromagnetic", "kind_of_order_is_decided_in_this_method": false, "net_moment_μB_per_formula_unit": 2.0, "magnetisation_T": 0.1, "site_moments_μB": {"Cu": -0.09, "Mn": 2.1, "S": -0.04}, "list_of_orders": [{"order": "parallel spins", "energy_meV_per_magnetic_atom": 0}, {"order": "spins opposed in none of the Mn–Mn pairs at 5.53 Å, half at 7.01 Å and none at 7.31 Å", "energy_meV_per_magnetic_atom": 0.9}, {"order": "spins opposed in none of the Mn–Mn pairs at 5.53 Å, half at 7.01 Å and all at 7.31 Å", "energy_meV_per_magnetic_atom": 1.6}, {"order": "spins opposed in none of the Mn–Mn pairs at 5.53 Å, all at 7.01 Å and none at 7.31 Å", "energy_meV_per_magnetic_atom": 1.8}, {"order": "spins opposed in all of the Mn–Mn pairs at 5.53 Å, 1/4 at 7.01 Å and half at 7.31 Å", "energy_meV_per_magnetic_atom": 2.9}]}, "structure": {"origin_choice": 2, "cell": {"a": 5.533, "b": 13.529, "c": 23.911}, "sites": [["Cs", "16g", 0.125, 0.125, 0.3016], ["Cu", "8a", 0.125, 0.125, 0.125], ["Mn", "8b", 0.125, 0.125, 0.625], ["S", "32h", 0.1055, 0.2854, 0.8245]], "relaxed_in": "r²SCAN+rVV10", "starting_structure": "a calculated one from the Alexandria database"}, "ground_state": {"method": "r²SCAN+rVV10", "program": "dft", "energy_above_hull_meV_per_atom": 25}, "notes_on_the_results": {"notes": ["By their coarse meshes of k-points, the list's energies can be several meV off.", "The magnetic order is undecided, since the lowest states are too close to rank with confidence. One of them has opposed spins and no net moment, and the values are for another.", "This is the lowest state found from 12 collinear starts. The list's distances and energies, per Mn, are from rougher runs with fewer k-points, on the structure relaxed from parallel spins. With the full k-points, and relaxed only where that promised a gain, the best other state lies 0.9 meV per Mn higher. In the rougher runs, an opposed order at +2.9 meV per Mn has a gap in r²SCAN+rVV10 that is 0.30 eV wider than parallel spins'. The list leaves out further states, from +5.3 up."]}}